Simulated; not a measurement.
{"formula": "HfFe4Ni15", "space_group": "P4/mmm", "property": "orbital make-up of the electronic states", "method": {"name": "r²SCAN, with Löwdin's projections of the states", "program": "our DFT code", "known_error": "In our tests on 61 crystals, our DFT code and VASP agreed within 0.05 eV on a centre and 1 point on a share nine times in ten, but another choice of orbitals often changes a share by 10 to 60% of itself, and typically moves a centre by 0.1 eV, or by 0.3 for an early metal's d and 0.7 for a metal's p."}, "notes": ["Our DFT code projects the states on free atoms' orbitals, made orthogonal by Löwdin's method, and our own script averages over energy, so counts and shares are approximate.", "A shell's centre is the mean energy of the middle 80% of its filled states, over all its element's atoms, and its marks are the means around their 10% and 90% points. Its count includes its share of the bonds, so a formally empty shell has one too.", "Energies are from the Fermi level, and states are counted down to −12 eV, or −17 for Hf 5d. A shell may have gaps between its marks, so its centre is a mean and needn't be a level. Weight in a distant band can pull a mark far out, and the centre too.", "Densities of states are of both spins, and are converged to about 5%, except beside narrow peaks and in dips. Those at the Fermi level are averaged over about 0.1 eV, so beside a steep edge they take in its tail.", "The rest of the states lies in shells that aren't named, such as most elements' outer s, or in no orbital, as between the atoms. Most metals' empty p shells aren't projected on, so their neighbours' counts and shares take in part of that weight.", "These states are calculated without spin–orbit coupling, which would split Hf 5d.", "The remaining notes are on the crystal's structure and ground state.", "r²SCAN puts the magnetic metals Cr, Fe and Co too low in energy beside many of their compounds, so one that has been made can seem unstable, most of all where that element is among its competing phases.", "r²SCAN can give a metal moments that are too large, or that the real one lacks, and can choose the wrong order."], "caution": "The crystal's structure or ground state is in some doubt; see the notes after the results.", "values": {"filled_shells": {"Hf 5d": {"electrons_per_atom": 3.3, "centre_eV": -3.45, "lower_mark_eV": -5.3, "upper_mark_eV": -1.2}, "Fe 3d": {"electrons_per_atom": 6.5, "centre_eV": -3.86, "lower_mark_eV": -5.6, "upper_mark_eV": -1.5}, "Ni 3d": {"electrons_per_atom": 8.8, "centre_eV": -2.42, "lower_mark_eV": -4.3, "upper_mark_eV": -1.0}}, "states_at_the_fermi_level_per_eV_per_atom": 0.57, "mean_states_per_eV_per_atom_in_ranges_from_the_fermi_level": {"−1.5 to 0 eV": 1.2, "−0.3 to 0 eV": 0.49, "0 to 0.3 eV": 0.54, "0 to 1.5 eV": 0.9}, "shares_at_the_fermi_level_percent": {"Ni 3d": 78, "Fe 3d": 9, "Hf 5d": 2, "the rest": 12}, "states_at_the_fermi_level_per_eV_per_atom_of_its_element": {"Hf 5d": 0.22, "Fe 3d": 0.24, "Ni 3d": 0.58}}, "structure": {"cell": {"a": 3.561, "c": 17.703}, "sites": [["Hf", "1a", 0, 0, 0], ["Fe", "2g", 0, 0, 0.2071], ["Fe", "2g", 0, 0, 0.4022], ["Ni", "1c", 0.5, 0.5, 0], ["Ni", "2e", 0, 0.5, 0.5], ["Ni", "2h", 0.5, 0.5, 0.206], ["Ni", "2h", 0.5, 0.5, 0.4022], ["Ni", "4i", 0, 0.5, 0.1094], ["Ni", "4i", 0, 0.5, 0.3043]], "relaxed_in": "r²SCAN", "starting_structure": "a calculated one from the Alexandria database"}, "ground_state": {"method": "r²SCAN", "program": "our DFT code", "energy_above_hull_meV_per_atom": 25, "magnetic_order": "ferromagnetic", "kind_of_order_is_decided_in_this_method": false}, "notes_on_the_results": {"notes": ["Within 1.5 eV of the Fermi level the density of states, per eV and atom and averaged over about 0.1 eV, is highest (3.13) at the lower end of that range. Within 1.5 eV of the Fermi level it is lowest (0.41) at −0.50 eV.", "The remaining notes are on the crystal's structure and ground state.", "The magnetic order is undecided, since the lowest states are too close to rank with confidence."]}, "run_times": {"this_property": ["Our DFT code, r²SCAN single point with density of states (20 atoms, 300 k-points, 1,296-point k-mesh for the density of states, spin-polarised): 4.4 min on 16 vCPUs (Intel Xeon)."]}}